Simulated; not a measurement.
{"material": "amorphous Si₀.₉Al₀.₁N₁.₃ on Ga₂AsSb", "family": "amorphous insulators on silicon, germanium and other cubic channels", "design": {"channel": "Ga2AsSb", "host": "Si", "guest": "Al", "share": 0.1, "nitrogen": 1}, "what": "one periodic stack of amorphous Si₀.₉Al₀.₁N₁.₃ and Ga₂AsSb(001), with two interfaces", "formula": "Al8Ga48As20N112Sb20Si72", "method": "A stack is periodic, with two abrupt interfaces on Ga₂AsSb(001), and has no native oxide, interlayer, hydrogen or fixed charge. Both of the channel's faces end in Ga. The insulator has just enough extra anions to take the electrons of the faces' cut bonds. The channel is an unstrained, ordered cell of eight atoms, and not a random alloy. The insulator was melted and quenched between the faces by the learned potential PET-MAD, with every mass set to 25 u, under restraints that keep the channel whole, its back bonds free of anions, the anions apart and the film unpolarised. Then r²SCAN relaxed it for up to about eight steps at one k-point, with the channel's inner planes held, and lined up the two sides by the potentials at their atoms. The insulator's edges are medians over 6 cells of the glass alone, which PET-MAD quenched and r²SCAN relaxed. They are from PBE0 with 1/ε∞ of exact exchange, in one snapshot of PET-MAD's zero-point and 300 K vibrations. The channel's edges are HSE06's at r²SCAN's lattice, with the valence edge raised as spin–orbit coupling raises r²SCAN's. The code is our DFT code, but for the channel's lattice and spin–orbit shift and the glass's ε∞, which are VASP's.", "check_against_measurements": {"summary": "This method failed its check, against internal photoemission from one group on 12 channels and photoemission from seven groups on silicon. Between channels, a change in the insulator's conduction edge over the channel's valence edge was 0.68 eV off (root mean square), where 0.5 was allowed and predicting no change gives 0.70. A change of insulator was 0.69 eV off for electrons, against 0.64, and 0.87 for holes, against 0.92. Without silica, both were about twice as far off as predicting no change. Against internal photoemission, the conduction edges of insulators other than silica lay 0.5 eV too low on silicon, on average, and 0.5 eV too high on germanium. Barriers for holes were 0.7 eV too high on average, and Al₂O₃'s and HfO₂'s on silicon 0.9 to 2.3 eV too high. Nine of the alloy channels weren't compared, SiGe among them. The channel's gap, which the barrier for electrons subtracts, is unchecked, as are the density, the permittivity and the bonds.", "properties": {}}, "caveats": ["The potential feels no long-range field, and it sets where the ions near the interface end up, and so the interface's dipole. Melting eight pairs again in r²SCAN moved their mean barriers by up to 0.7 eV, and the standard errors leave that out.", "A stack has a gap if r²SCAN gives it over 0.3 eV at its one k-point. The others are averaged in, and the mean is unsound if they are the majority.", "By our own rule, a cell is partly crystallised if its cations' strongest Bragg peak is over half a perfect crystal's. Glassy ones have 0.15 to 0.4 of it, and some lie between.", "The hybrid's gaps of these glasses can miss those of real films by about 2 eV either way. Silica's is 9.9 eV against a measured 8.9 (Afanas'ev and Stesmans, 2000)."], "this_stack": {"electron_barrier_ev": 2.951, "hole_barrier_ev": 1.383, "r2scan_gap_at_one_k_point_ev": 0.032}, "mean_of_all_stacks": {"electron_barrier_ev": 2.517, "hole_barrier_ev": 1.819, "percent_with_a_gap": 60.0}, "partly_crystallised": false, "strongest_bragg_peak_of_the_cations": 0.13, "mean_atom_of_the_channel_faces": {"bonds_to_insulator_anions": 1.625, "bonds_to_insulator_cations": 0.125, "bonds_along_the_face": 0.125, "share_with_under_four_bonds": 0.375}, "largest_force_left_ev_angstrom": 0.044, "quench_ps": 13.8, "structure_from_learned_potential": {"lattice_angstrom": [[11.814, 0.0, 0.0], [0.0, 11.814, 0.0], [0.0, 0.0, 33.647]], "sites_fractional": [["Ga", 0.0015, 0.9453, 0.4406], ["Ga", 0.3064, 0.2454, 0.4653], ["Ga", 0.9954, 0.4889, 0.44], ["Ga", 0.247, 0.7364, 0.4191], ["Ga", 0.5397, 0.0323, 0.4428], ["Ga", 0.7338, 0.2366, 0.4296], ["Ga", 0.502, 0.46, 0.4453], ["Ga", 0.7766, 0.7456, 0.4511], ["As", 0.1348, 0.3692, 0.4034], ["Sb", 0.3688, 0.1214, 0.4017], ["As", 0.122, 0.8673, 0.3863], ["Sb", 0.4019, 0.6078, 0.3942], ["As", 0.6254, 0.3744, 0.3923], ["Sb", 0.896, 0.1153, 0.3995], ["As", 0.6382, 0.8736, 0.4035], ["Sb", 0.8686, 0.619, 0.3957], ["Ga", 0.0167, 0.2558, 0.3545], ["Ga", 0.2414, 0.0042, 0.3504], ["Ga", 0.0014, 0.7391, 0.3484], ["Ga", 0.2381, 0.4962, 0.3539], ["Ga", 0.5014, 0.2432, 0.3525], ["Ga", 0.7445, 0.9991, 0.355], ["Ga", 0.5201, 0.758, 0.3539], ["Ga", 0.7385, 0.5, 0.3496], ["As", 0.125, 0.125, 0.3072], ["Sb", 0.375, 0.375, 0.3072], ["As", 0.125, 0.625, 0.3072], ["Sb", 0.375, 0.875, 0.3072], ["As", 0.625, 0.125, 0.3072], ["Sb", 0.875, 0.375, 0.3072], ["As", 0.625, 0.625, 0.3072], ["Sb", 0.875, 0.875, 0.3072], ["Ga", 0.0087, 0.0, 0.2633], ["Ga", 0.2413, 0.25, 0.2633], ["Ga", 0.0087, 0.5, 0.2633], ["Ga", 0.2413, 0.75, 0.2633], ["Ga", 0.5087, 0.0, 0.2633], ["Ga", 0.7413, 0.25, 0.2633], ["Ga", 0.5087, 0.5, 0.2633], ["Ga", 0.7413, 0.75, 0.2633], ["As", 0.125, 0.375, 0.2194], ["Sb", 0.375, 0.125, 0.2194], ["As", 0.125, 0.875, 0.2194], ["Sb", 0.375, 0.625, 0.2194], ["As", 0.625, 0.375, 0.2194], ["Sb", 0.875, 0.125, 0.2194], ["As", 0.625, 0.875, 0.2194], ["Sb", 0.875, 0.625, 0.2194], ["Ga", 0.0087, 0.25, 0.1756], ["Ga", 0.2413, 0.0, 0.1756], ["Ga", 0.0087, 0.75, 0.1756], ["Ga", 0.2413, 0.5, 0.1756], ["Ga", 0.5087, 0.25, 0.1756], ["Ga", 0.7413, 0.0, 0.1756], ["Ga", 0.5087, 0.75, 0.1756], ["Ga", 0.7413, 0.5, 0.1756], ["As", 0.125, 0.125, 0.1317], ["Sb", 0.375, 0.375, 0.1317], ["As", 0.125, 0.625, 0.1317], ["Sb", 0.375, 0.875, 0.1317], ["As", 0.625, 0.125, 0.1317], ["Sb", 0.875, 0.375, 0.1317], ["As", 0.625, 0.625, 0.1317], ["Sb", 0.875, 0.875, 0.1317], ["Ga", 0.0117, 0.002, 0.084], ["Ga", 0.2453, 0.2399, 0.0863], ["Ga", 0.0036, 0.5109, 0.0866], ["Ga", 0.2346, 0.7542, 0.088], ["Ga", 0.5054, 0.0095, 0.0838], ["Ga", 0.7489, 0.2367, 0.0881], ["Ga", 0.511, 0.5042, 0.0908], ["Ga", 0.7421, 0.7488, 0.0884], ["As", 0.1309, 0.3815, 0.0501], ["Sb", 0.388, 0.1452, 0.0349], ["As", 0.1384, 0.8805, 0.0409], ["Sb", 0.3837, 0.6356, 0.0456], ["As", 0.6138, 0.3608, 0.0544], ["Sb", 0.8821, 0.1304, 0.0356], ["As", 0.6461, 0.888, 0.0438], ["Sb", 0.8612, 0.6289, 0.0405], ["Ga", 0.9968, 0.3029, 0.9997], ["Ga", 0.2712, 0.0113, 0.9872], ["Ga", 0.9853, 0.7894, 0.0015], ["Ga", 0.2713, 0.4797, 0.0062], ["Ga", 0.4714, 0.3937, 0.9973], ["Ga", 0.7733, 0.9858, 0.9858], ["Ga", 0.5151, 0.7732, 0.0068], ["Ga", 0.731, 0.4512, 0.0057], ["N", 0.8002, 0.782, 0.8985], ["N", 0.512, 0.8116, 0.9544], ["Si", 0.6345, 0.876, 0.5768], ["Si", 0.0451, 0.8657, 0.8441], ["N", 0.5614, 0.9627, 0.7416], ["N", 0.999, 0.5315, 0.494], ["N", 0.7364, 0.866, 0.807], ["N", 0.1048, 0.2626, 0.7005], ["Si", 0.6873, 0.2742, 0.63], ["Si", 0.992, 0.5264, 0.6162], ["Si", 0.9218, 0.8076, 0.9235], ["N", 0.7933, 0.0382, 0.8774], ["N", 0.399, 0.0105, 0.9425], ["Si", 0.4674, 0.9659, 0.7021], ["Si", 0.0946, 0.6154, 0.9358], ["N", 0.6731, 0.7294, 0.6659], ["Si", 0.1838, 0.837, 0.4959], ["Si", 0.5983, 0.6714, 0.622], ["Si", 0.6754, 0.0308, 0.6536], ["Si", 0.8844, 0.8621, 0.7949], ["Si", 0.9374, 0.8456, 0.5137], ["Si", 0.0098, 0.7531, 0.573], ["N", 0.9434, 0.211, 0.5596], ["N", 0.2634, 0.7731, 0.5784], ["N", 0.7891, 0.2336, 0.9058], ["N", 0.3643, 0.1038, 0.7717], ["N", 0.0144, 0.4908, 0.9238], ["Si", 0.0239, 0.3565, 0.675], ["Si", 0.2373, 0.9156, 0.6777], ["Al", 0.7117, 0.2187, 0.7869], ["N", 0.9996, 0.1201, 0.9104], ["Si", 0.9803, 0.4996, 0.7479], ["Si", 0.6254, 0.6629, 0.7075], ["Si", 0.916, 0.4739, 0.5304], ["Si", 0.336, 0.0939, 0.7198], ["Si", 0.385, 0.535, 0.7105], ["N", 0.9641, 0.0345, 0.6235], ["N", 0.7834, 0.5474, 0.5539], ["N", 0.3917, 0.383, 0.5594], ["Si", 0.7629, 0.8431, 0.6602], ["N", 0.0746, 0.7795, 0.5258], ["N", 0.2784, 0.639, 0.6809], ["Si", 0.7402, 0.4857, 0.5996], ["N", 0.7447, 0.3387, 0.5886], ["N", 0.9996, 0.7115, 0.9522], ["Si", 0.7005, 0.1098, 0.9076], ["Si", 0.623, 0.3876, 0.7114], ["N", 0.0555, 0.8682, 0.5974], ["N", 0.6007, 0.6425, 0.9043], ["Si", 0.6145, 0.8534, 0.7763], ["Si", 0.0008, 0.9016, 0.6438], ["Si", 0.2063, 0.0377, 0.5108], ["N", 0.6999, 0.3407, 0.751], ["N", 0.9545, 0.7576, 0.8233], ["Si", 0.4946, 0.0324, 0.7807], ["Si", 0.2454, 0.18, 0.5666], ["Si", 0.7326, 0.4804, 0.7646], ["N", 0.9538, 0.215, 0.8333], ["Si", 0.9049, 0.1405, 0.6499], ["Si", 0.0444, 0.3408, 0.8209], ["N", 0.5747, 0.4689, 0.4985], ["N", 0.5732, 0.8871, 0.8875], ["N", 0.5853, 0.1844, 0.8867], ["N", 0.618, 0.5339, 0.6162], ["N", 0.3773, 0.2, 0.6856], ["N", 0.7838, 0.573, 0.8527], ["Si", 0.2628, 0.2876, 0.866], ["Si", 0.4656, 0.267, 0.5788], ["Si", 0.6845, 0.4691, 0.8397], ["Si", 0.4344, 0.9477, 0.5275], ["Si", 0.1585, 0.5302, 0.8597], ["Si", 0.6014, 0.1503, 0.5082], ["N", 0.6523, 0.7326, 0.5786], ["N", 0.6547, 0.0292, 0.9487], ["N", 0.0846, 0.4726, 0.6513], ["Si", 0.9595, 0.1074, 0.795], ["N", 0.2152, 0.4086, 0.8894], ["Si", 0.8093, 0.2681, 0.5481], ["N", 0.7302, 0.6508, 0.4945], ["Si", 0.1292, 0.2833, 0.7499], ["N", 0.8807, 0.7595, 0.551], ["N", 0.7047, 0.3637, 0.6694], ["N", 0.1653, 0.6452, 0.8934], ["N", 0.3614, 0.5776, 0.7588], ["N", 0.2881, 0.9284, 0.6274], ["N", 0.0685, 0.6191, 0.744], ["Si", 0.258, 0.4342, 0.57], ["Si", 0.0197, 0.9883, 0.9314], ["Si", 0.8053, 0.4691, 0.6789], ["Si", 0.0213, 0.3029, 0.5878], ["N", 0.7335, 0.1458, 0.5334], ["Si", 0.3451, 0.0723, 0.9023], ["N", 0.9699, 0.972, 0.817], ["N", 0.7463, 0.9629, 0.6918], ["Si", 0.6302, 0.5116, 0.9264], ["N", 0.5082, 0.0359, 0.5006], ["Si", 0.2244, 0.5213, 0.6578], ["N", 0.534, 0.2534, 0.5339], ["Al", 0.1263, 0.6189, 0.5039], ["N", 0.2144, 0.5482, 0.5401], ["Al", 0.2125, 0.6083, 0.7716], ["N", 0.0629, 0.642, 0.597], ["Si", 0.4475, 0.1563, 0.6428], ["N", 0.4824, 0.4013, 0.7178], ["N", 0.1407, 0.0383, 0.9563], ["N", 0.9251, 0.4316, 0.7047], ["Si", 0.0789, 0.1178, 0.7127], ["N", 0.9816, 0.4379, 0.5743], ["N", 0.6938, 0.9111, 0.5333], ["N", 0.87, 0.3933, 0.9829], ["N", 0.2333, 0.6112, 0.8263], ["N", 0.8513, 0.5224, 0.6336], ["Si", 0.3948, 0.7192, 0.6744], ["Si", 0.3601, 0.3246, 0.7096], ["N", 0.3921, 0.775, 0.8747], ["N", 0.4127, 0.0386, 0.8605], ["Si", 0.7853, 0.0129, 0.5331], ["N", 0.7549, 0.1502, 0.6429], ["N", 0.5444, 0.2502, 0.6217], ["Si", 0.191, 0.9053, 0.5903], ["N", 0.8635, 0.5303, 0.7765], ["N", 0.5756, 0.1336, 0.8043], ["N", 0.3688, 0.853, 0.695], ["Si", 0.75, 0.6495, 0.8931], ["N", 0.1234, 0.9638, 0.4785], ["Si", 0.3077, 0.2269, 0.7958], ["N", 0.4808, 0.8987, 0.571], ["N", 0.1647, 0.0444, 0.5635], ["Si", 0.513, 0.7543, 0.9059], ["Si", 0.472, 0.3763, 0.5157], ["N", 0.7014, 0.5323, 0.7148], ["Si", 0.3836, 0.8296, 0.6023], ["N", 0.6015, 0.7248, 0.7533], ["Si", 0.8872, 0.4729, 0.9427], ["N", 0.186, 0.8488, 0.8432], ["N", 0.7755, 0.5541, 0.9329], ["N", 0.1823, 0.5257, 0.9642], ["N", 0.3935, 0.371, 0.4731], ["N", 0.301, 0.9201, 0.5132], ["Si", 0.1387, 0.4138, 0.9338], ["N", 0.2052, 0.7167, 0.4705], ["N", 0.6974, 0.9212, 0.6203], ["N", 0.9131, 0.9133, 0.9635], ["N", 0.9022, 0.8079, 0.6613], ["N", 0.6286, 0.1623, 0.4588], ["Si", 0.2456, 0.7295, 0.8587], ["N", 0.0495, 0.3841, 0.7714], ["N", 0.6217, 0.5208, 0.7972], ["N", 0.0745, 0.1475, 0.7635], ["N", 0.9443, 0.0857, 0.6968], ["N", 0.3886, 0.257, 0.839], ["N", 0.907, 0.8772, 0.7443], ["N", 0.4614, 0.7371, 0.6284], ["Si", 0.5366, 0.9477, 0.9368], ["N", 0.6217, 0.4263, 0.886], ["N", 0.5278, 0.0403, 0.6599], ["Si", 0.4992, 0.1602, 0.8463], ["Al", 0.5088, 0.6068, 0.7745], ["N", 0.0327, 0.4773, 0.8415], ["N", 0.9227, 0.9837, 0.5306], ["N", 0.2492, 0.1779, 0.9021], ["N", 0.2769, 0.2953, 0.7524], ["N", 0.9, 0.8405, 0.4657], ["N", 0.2065, 0.0428, 0.7034], ["Al", 0.9969, 0.0593, 0.5706], ["N", 0.1717, 0.3039, 0.5786], ["Si", 0.7093, 0.5056, 0.5085], ["N", 0.2694, 0.5278, 0.6098], ["Al", 0.9166, 0.5971, 0.8235], ["N", 0.1044, 0.8584, 0.6786], ["Al", 0.7362, 0.8971, 0.8627], ["N", 0.0126, 0.8861, 0.896], ["Si", 0.2107, 0.6341, 0.5821], ["Si", 0.6816, 0.2957, 0.8778], ["Si", 0.8915, 0.155, 0.8772], ["N", 0.4907, 0.6255, 0.695], ["N", 0.2592, 0.1704, 0.5127], ["Si", 0.8479, 0.0082, 0.7271], ["N", 0.1097, 0.289, 0.9568], ["Al", 0.9969, 0.7819, 0.711], ["N", 0.8281, 0.1026, 0.7686], ["N", 0.2929, 0.4341, 0.689], ["Si", 0.4566, 0.8975, 0.8537], ["N", 0.4995, 0.8995, 0.8065], ["N", 0.814, 0.3806, 0.5104], ["Si", 0.1257, 0.1662, 0.9312], ["N", 0.7214, 0.3261, 0.8307], ["N", 0.1829, 0.2735, 0.8242], ["N", 0.3676, 0.1667, 0.5956], ["N", 0.97, 0.2724, 0.6371], ["Si", 0.754, 0.6926, 0.5446], ["N", 0.5952, 0.4643, 0.972]]}, "structure_after_r2scan": {"lattice_angstrom": [[11.814, 0.0, 0.0], [0.0, 11.814, 0.0], [0.0, 0.0, 33.647]], "sites_fractional": [["Ga", 0.9931, 0.9408, 0.4399], ["Ga", 0.3022, 0.2372, 0.464], ["Ga", 0.9917, 0.4805, 0.4386], ["Ga", 0.2435, 0.7349, 0.4178], ["Ga", 0.5381, 0.0241, 0.4409], ["Ga", 0.7307, 0.2351, 0.4305], ["Ga", 0.4951, 0.455, 0.444], ["Ga", 0.7709, 0.7381, 0.4504], ["As", 0.1351, 0.3658, 0.4023], ["Sb", 0.3678, 0.1165, 0.401], ["As", 0.1181, 0.8668, 0.3856], ["Sb", 0.401, 0.6083, 0.3944], ["As", 0.6234, 0.372, 0.3921], ["Sb", 0.8947, 0.1162, 0.4006], ["As", 0.6382, 0.8705, 0.4022], ["Sb", 0.8662, 0.6143, 0.3951], ["Ga", 0.0155, 0.2539, 0.3541], ["Ga", 0.2399, 0.0026, 0.3502], ["Ga", 0.9994, 0.7365, 0.3484], ["Ga", 0.2376, 0.4958, 0.3537], ["Ga", 0.5004, 0.241, 0.3525], ["Ga", 0.7449, 0.0003, 0.355], ["Ga", 0.5194, 0.7568, 0.3532], ["Ga", 0.7359, 0.4972, 0.3491], ["As", 0.125, 0.125, 0.3072], ["Sb", 0.375, 0.375, 0.3072], ["As", 0.125, 0.625, 0.3072], ["Sb", 0.375, 0.875, 0.3072], ["As", 0.625, 0.125, 0.3072], ["Sb", 0.875, 0.375, 0.3072], ["As", 0.625, 0.625, 0.3072], ["Sb", 0.875, 0.875, 0.3072], ["Ga", 0.0087, 0.0, 0.2633], ["Ga", 0.2413, 0.25, 0.2633], ["Ga", 0.0087, 0.5, 0.2633], ["Ga", 0.2413, 0.75, 0.2633], ["Ga", 0.5087, 0.0, 0.2633], ["Ga", 0.7413, 0.25, 0.2633], ["Ga", 0.5087, 0.5, 0.2633], ["Ga", 0.7413, 0.75, 0.2633], ["As", 0.125, 0.375, 0.2194], ["Sb", 0.375, 0.125, 0.2194], ["As", 0.125, 0.875, 0.2194], ["Sb", 0.375, 0.625, 0.2194], ["As", 0.625, 0.375, 0.2194], ["Sb", 0.875, 0.125, 0.2194], ["As", 0.625, 0.875, 0.2194], ["Sb", 0.875, 0.625, 0.2194], ["Ga", 0.0087, 0.25, 0.1756], ["Ga", 0.2413, 0.0, 0.1756], ["Ga", 0.0087, 0.75, 0.1756], ["Ga", 0.2413, 0.5, 0.1756], ["Ga", 0.5087, 0.25, 0.1756], ["Ga", 0.7413, 0.0, 0.1756], ["Ga", 0.5087, 0.75, 0.1756], ["Ga", 0.7413, 0.5, 0.1756], ["As", 0.125, 0.125, 0.1317], ["Sb", 0.375, 0.375, 0.1317], ["As", 0.125, 0.625, 0.1317], ["Sb", 0.375, 0.875, 0.1317], ["As", 0.625, 0.125, 0.1317], ["Sb", 0.875, 0.375, 0.1317], ["As", 0.625, 0.625, 0.1317], ["Sb", 0.875, 0.875, 0.1317], ["Ga", 0.0105, 0.0035, 0.0834], ["Ga", 0.2411, 0.2449, 0.0866], ["Ga", 0.0005, 0.5137, 0.0865], ["Ga", 0.2345, 0.7543, 0.0874], ["Ga", 0.5042, 0.0116, 0.0835], ["Ga", 0.7481, 0.2367, 0.0879], ["Ga", 0.51, 0.5042, 0.0909], ["Ga", 0.7397, 0.7508, 0.0882], ["As", 0.124, 0.3819, 0.0491], ["Sb", 0.3789, 0.1453, 0.0344], ["As", 0.1348, 0.8788, 0.039], ["Sb", 0.3798, 0.6314, 0.0447], ["As", 0.6119, 0.3601, 0.0542], ["Sb", 0.8786, 0.1294, 0.0345], ["As", 0.6415, 0.8889, 0.0428], ["Sb", 0.8562, 0.6294, 0.0396], ["Ga", 0.9884, 0.3021, 0.9988], ["Ga", 0.2624, 0.006, 0.9869], ["Ga", 0.978, 0.7891, 0.0001], ["Ga", 0.2645, 0.4776, 0.0053], ["Ga", 0.4683, 0.3864, 0.9973], ["Ga", 0.7667, 0.9842, 0.9852], ["Ga", 0.5111, 0.77, 0.0065], ["Ga", 0.7249, 0.4536, 0.005], ["N", 0.7937, 0.7787, 0.8963], ["N", 0.5044, 0.8083, 0.9539], ["Si", 0.6259, 0.8669, 0.5753], ["Si", 0.0339, 0.8606, 0.8428], ["N", 0.5524, 0.9569, 0.7411], ["N", 0.9918, 0.5225, 0.4924], ["N", 0.7274, 0.8626, 0.8058], ["N", 0.0953, 0.2557, 0.6993], ["Si", 0.6784, 0.266, 0.6282], ["Si", 0.985, 0.5182, 0.6144], ["Si", 0.9147, 0.8046, 0.922], ["N", 0.7838, 0.0351, 0.8759], ["N", 0.3914, 0.0067, 0.9418], ["Si", 0.4589, 0.9599, 0.7013], ["Si", 0.0868, 0.6126, 0.9347], ["N", 0.6652, 0.7224, 0.6645], ["Si", 0.1759, 0.8292, 0.4942], ["Si", 0.5902, 0.6654, 0.6213], ["Si", 0.6656, 0.0238, 0.6521], ["Si", 0.8739, 0.8579, 0.7931], ["Si", 0.9311, 0.8368, 0.5125], ["Si", 0.0035, 0.7446, 0.5716], ["N", 0.9364, 0.2035, 0.5575], ["N", 0.2568, 0.7647, 0.5764], ["N", 0.7799, 0.2302, 0.9046], ["N", 0.3543, 0.0982, 0.7709], ["N", 0.0072, 0.4885, 0.9221], ["Si", 0.0154, 0.3485, 0.6733], ["Si", 0.2299, 0.9102, 0.6764], ["Al", 0.7004, 0.2136, 0.7863], ["N", 0.992, 0.1171, 0.9087], ["Si", 0.9721, 0.493, 0.7463], ["Si", 0.6172, 0.658, 0.7065], ["Si", 0.909, 0.4651, 0.5289], ["Si", 0.3265, 0.088, 0.7192], ["Si", 0.3749, 0.5285, 0.7087], ["N", 0.9553, 0.0273, 0.6218], ["N", 0.7754, 0.5387, 0.5524], ["N", 0.3833, 0.373, 0.5573], ["Si", 0.7547, 0.8369, 0.6586], ["N", 0.0674, 0.7709, 0.5241], ["N", 0.2719, 0.6308, 0.6786], ["Si", 0.7345, 0.4765, 0.5982], ["N", 0.7361, 0.3303, 0.5868], ["N", 0.9914, 0.7085, 0.9508], ["Si", 0.6918, 0.1067, 0.9067], ["Si", 0.6131, 0.3846, 0.7094], ["N", 0.0481, 0.8599, 0.5959], ["N", 0.5923, 0.6401, 0.9027], ["Si", 0.6045, 0.8491, 0.7755], ["Si", 0.993, 0.8947, 0.642], ["Si", 0.1985, 0.0296, 0.5096], ["N", 0.6888, 0.3349, 0.7493], ["N", 0.9456, 0.7526, 0.8211], ["Si", 0.4843, 0.0272, 0.7799], ["Si", 0.2373, 0.1724, 0.5649], ["Si", 0.725, 0.4755, 0.763], ["N", 0.9436, 0.2108, 0.8319], ["Si", 0.8961, 0.133, 0.6485], ["Si", 0.0355, 0.3361, 0.8197], ["N", 0.5681, 0.4599, 0.497], ["N", 0.5644, 0.8833, 0.8868], ["N", 0.5768, 0.1807, 0.8853], ["N", 0.6097, 0.5262, 0.6141], ["N", 0.3688, 0.1935, 0.6845], ["N", 0.7721, 0.5717, 0.8502], ["Si", 0.254, 0.2841, 0.8648], ["Si", 0.4571, 0.2571, 0.577], ["Si", 0.6746, 0.4647, 0.8388], ["Si", 0.4271, 0.9402, 0.5257], ["Si", 0.15, 0.5252, 0.8588], ["Si", 0.5948, 0.1415, 0.5065], ["N", 0.6446, 0.7234, 0.5775], ["N", 0.6473, 0.0262, 0.9478], ["N", 0.0772, 0.4629, 0.649], ["Si", 0.9508, 0.1035, 0.794], ["N", 0.2058, 0.4057, 0.8878], ["Si", 0.802, 0.2593, 0.5466], ["N", 0.7229, 0.6422, 0.4932], ["Si", 0.1204, 0.2774, 0.7486], ["N", 0.8747, 0.7484, 0.549], ["N", 0.6943, 0.3604, 0.6671], ["N", 0.1569, 0.6419, 0.8919], ["N", 0.3525, 0.5741, 0.7571], ["N", 0.2799, 0.9195, 0.6259], ["N", 0.0599, 0.6139, 0.7424], ["Si", 0.2503, 0.4256, 0.5682], ["Si", 0.012, 0.9857, 0.93], ["Si", 0.7985, 0.4632, 0.6775], ["Si", 0.0135, 0.2949, 0.5863], ["N", 0.7263, 0.1365, 0.532], ["Si", 0.337, 0.0697, 0.9021], ["N", 0.961, 0.9662, 0.8149], ["N", 0.7374, 0.9562, 0.6901], ["Si", 0.6222, 0.5092, 0.9255], ["N", 0.5036, 0.0256, 0.4984], ["Si", 0.2162, 0.5125, 0.656], ["N", 0.5253, 0.2436, 0.5319], ["Al", 0.1189, 0.6113, 0.5024], ["N", 0.2084, 0.5397, 0.5381], ["Al", 0.2029, 0.6028, 0.7702], ["N", 0.057, 0.6329, 0.595], ["Si", 0.4386, 0.149, 0.6418], ["N", 0.4728, 0.3965, 0.7153], ["N", 0.1344, 0.0345, 0.9542], ["N", 0.9175, 0.4252, 0.7031], ["Si", 0.07, 0.1112, 0.7115], ["N", 0.9726, 0.4294, 0.5727], ["N", 0.6881, 0.9001, 0.5319], ["N", 0.8628, 0.3939, 0.982], ["N", 0.2256, 0.6064, 0.8248], ["N", 0.8437, 0.5155, 0.632], ["Si", 0.3867, 0.7138, 0.6732], ["Si", 0.3503, 0.3178, 0.7085], ["N", 0.3816, 0.7721, 0.8739], ["N", 0.4032, 0.0351, 0.8598], ["Si", 0.7781, 0.0035, 0.532], ["N", 0.7464, 0.1434, 0.6418], ["N", 0.5362, 0.241, 0.6198], ["Si", 0.1834, 0.8964, 0.5888], ["N", 0.8554, 0.5248, 0.7746], ["N", 0.5658, 0.1288, 0.8033], ["N", 0.3614, 0.8473, 0.6934], ["Si", 0.7408, 0.6473, 0.8915], ["N", 0.1159, 0.9564, 0.4771], ["Si", 0.298, 0.2214, 0.795], ["N", 0.4736, 0.8895, 0.569], ["N", 0.1569, 0.0364, 0.5619], ["Si", 0.504, 0.7517, 0.9055], ["Si", 0.4646, 0.3676, 0.514], ["N", 0.6923, 0.5257, 0.7133], ["Si", 0.3761, 0.8215, 0.6007], ["N", 0.5931, 0.7196, 0.7523], ["Si", 0.8805, 0.473, 0.942], ["N", 0.1744, 0.8373, 0.8386], ["N", 0.7682, 0.5507, 0.9302], ["N", 0.1763, 0.5233, 0.9626], ["N", 0.388, 0.3636, 0.471], ["N", 0.2937, 0.9128, 0.5112], ["Si", 0.1309, 0.4107, 0.9328], ["N", 0.1954, 0.7095, 0.4681], ["N", 0.6884, 0.9143, 0.6187], ["N", 0.9059, 0.9116, 0.9612], ["N", 0.8941, 0.8013, 0.6599], ["N", 0.6235, 0.1555, 0.4572], ["Si", 0.2388, 0.7233, 0.858], ["N", 0.0402, 0.378, 0.7699], ["N", 0.613, 0.5142, 0.7954], ["N", 0.0641, 0.142, 0.7623], ["N", 0.9353, 0.0796, 0.6955], ["N", 0.3791, 0.2536, 0.8377], ["N", 0.8975, 0.8718, 0.7426], ["N", 0.454, 0.7299, 0.6272], ["Si", 0.5288, 0.9449, 0.9365], ["N", 0.6134, 0.423, 0.885], ["N", 0.5193, 0.0343, 0.6593], ["Si", 0.4896, 0.1568, 0.8454], ["Al", 0.4989, 0.6024, 0.7735], ["N", 0.0243, 0.4747, 0.8395], ["N", 0.9155, 0.975, 0.5292], ["N", 0.2416, 0.1758, 0.901], ["N", 0.2681, 0.2896, 0.7515], ["N", 0.8935, 0.8333, 0.4643], ["N", 0.1973, 0.0367, 0.7022], ["Al", 0.9891, 0.0521, 0.5691], ["N", 0.1633, 0.2962, 0.5765], ["Si", 0.7023, 0.4967, 0.5074], ["N", 0.2624, 0.5185, 0.6081], ["Al", 0.9074, 0.5908, 0.8219], ["N", 0.0964, 0.8531, 0.6769], ["Al", 0.7272, 0.8937, 0.8621], ["N", 0.007, 0.8829, 0.8942], ["Si", 0.2045, 0.6251, 0.5803], ["Si", 0.6722, 0.2922, 0.877], ["Si", 0.8821, 0.1513, 0.8764], ["N", 0.4831, 0.6191, 0.6937], ["N", 0.2511, 0.1625, 0.5109], ["Si", 0.8389, 0.0017, 0.7253], ["N", 0.1014, 0.2862, 0.9558], ["Al", 0.9889, 0.7781, 0.7092], ["N", 0.819, 0.0978, 0.767], ["N", 0.2821, 0.4266, 0.6881], ["Si", 0.4478, 0.8947, 0.8532], ["N", 0.4901, 0.8942, 0.8058], ["N", 0.806, 0.3721, 0.5084], ["Si", 0.1177, 0.1637, 0.9302], ["N", 0.7105, 0.3221, 0.8294], ["N", 0.1732, 0.2692, 0.8232], ["N", 0.3591, 0.1578, 0.5939], ["N", 0.9615, 0.2643, 0.6354], ["Si", 0.7466, 0.6846, 0.5434], ["N", 0.5876, 0.464, 0.9713]]}, "definitions": "The barrier for holes is the channel's valence edge less the insulator's, and that for electrons is the insulator's conduction edge less the channel's. By our own rule, the glass's valence edge passes over one filled level for every 20 anions, which in oxides usually puts it 0.2 to 0.7 eV under the highest, and with nitrogen can put it further. Its conduction edge passes over up to as many empty levels that are spread over fewer than ten atoms.", "run_times": ["r²SCAN and HSE06 on the channel's crystal in our DFT code (8 atoms): 91 s on 16 vCPUs (AMD EPYC).", "melt, quench and vibrations of the glass with PET-MAD, 6 runs (131 atoms): 1,105 to 1,220 s each on 4 vCPUs (Intel Xeon).", "r²SCAN relaxation of the glass in our DFT code, 6 runs (131 atoms): 86 to 969 s each on 16 vCPUs (AMD EPYC, Intel Xeon).", "levels of the glass in our DFT code, once with HSE06 and twice with dielectric-dependent PBE0, 6 runs (131 atoms): 149 to 343 s each on 16 vCPUs (AMD EPYC, Intel Xeon).", "melt and quench of the insulator on the channel with PET-MAD, 10 runs (280 atoms): 1,093 to 2,059 s each on 16 vCPUs (AMD EPYC).", "r²SCAN relaxation of the stack in our DFT code, 10 runs (280 atoms): 195 to 522 s each on 16 vCPUs (AMD EPYC, Intel Xeon)."]}